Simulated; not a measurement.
{"formula": "Tl2MnPdBr6", "space_group": "C2/m", "property": "altermagnetism and spin splitting", "method": {"name": "r²SCAN+U+rVV10 (U = 1.7 eV on Mn)", "program": "dft", "known_error": "Its classing of a given order agreed with a second analysis for all 137 antiferromagnets in our tests, so it is as sure as the calculated order and structure."}, "notes": ["In the calculated order, spins are opposed in all of the Mn–Mn pairs at 5.79 Å and in none at 7.17 Å. The real crystal's pattern can be another.", "The values leave out spin–orbit coupling.", "The remaining notes are on the crystal's structure and ground state.", "In our tests on five chlorides and bromides, the gap in r²SCAN with a U was up to 1.5 eV too narrow.", "r²SCAN+U+rVV10 can choose the wrong magnetic order, or give one to a crystal that really has none."], "structure": {"cell": {"a": 13.721, "b": 7.171, "c": 5.791, "beta": 96.07}, "sites": [["Tl", "4i", 0.3075, 0, 0.78], ["Mn", "2a", 0, 0, 0], ["Pd", "2d", 0, 0.5, 0.5], ["Br", "4i", 0.1717, 0, 0.2314], ["Br", "8j", 0.0842, 0.2628, 0.7509]], "relaxed_in": "r²SCAN+U+rVV10 (U = 1.7 eV on Mn)", "starting_structure": "a calculated one from the Alexandria database"}, "values": {"is_altermagnet": false, "largest_spin_moment_within_a_sphere_μB": 4.47}, "ground_state": {"method": "r²SCAN+U+rVV10", "program": "dft", "energy_above_hull_meV_per_atom": 27, "magnetic_order": "antiferromagnetic"}, "notes_on_the_results": {"notes": ["It isn't an altermagnet, since a translation takes one spin's atoms to the other's, which makes the two spins' bands the same at every k-point. None of the orders that were searched is one.", "The remaining notes are on the crystal's structure and ground state.", "The crystal's relaxation began in space group P-1 with 10 atoms in the primitive cell, and ended within 0.03 Å of the higher symmetry of space group C2/m."]}}